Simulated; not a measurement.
{"formula": "Zr2Pd2Au", "space_group": "Cmcm", "property": "optical response and colour of a metal", "method": {"name": "r²SCAN", "program": "dft", "known_error": "In our tests on 21 metals, its reflectance near 633 nm missed the measured one by 4 percentage points in the median, but by 19 to 28 in copper, TiN and AuAl₂, and in an earlier test by 38 in VN."}, "notes": ["The spectrum is that of independent particles, without local fields or spin–orbit coupling. The free electrons' damping isn't calculated, but taken as 0.1 eV. The transitions between bands are smeared by 0.1 eV, and their lifetimes, which would smooth peaks and dips, are left out.", "A reflectance is a flat surface's at normal incidence, and the colour is that of its mirror reflection in daylight. They and ε are means over polarisations. The film is free-standing and has that mean ε, and the sunlight is AM1.5G. The sphere is far smaller than the wavelength, and a value for a range is a mean over photon energy. The dip is the lowest clear local minimum from 390 to 750 nm, and its place is only rough.", "r²SCAN puts the filled d bands of Au too high, so any transitions from them begin too low, in a true metal by some tenths of an eV.", "The lowest plasmon is taken as the first energy at which ε₁ rises through zero with an ε₂ under 2, or under 5 if that zero is sharp. The strongest peak of energy loss can lie far higher. Over 8 eV ε₁ often grazes zero, so the plasmon can be many eV wide, and another zero could have counted. Its energy hasn't been tested against measurement."], "values": {"unscreened_plasma_energy_of_free_electrons_eV": 3.38, "least_unscreened_plasma_energy_over_polarisations_eV": 3.31, "polarisation_of_plasmon_and_onset": "none, as they are those of the mean ε", "lowest_plasmon_eV": 11.86, "interband_onset_eV": null, "reflectance_percent": {"450 nm": 40, "550 nm": 41, "633 nm": 45, "650 nm": 45}, "permittivity_at_633_nm": {"ε1": 5.4, "ε2": 13}, "dip_in_reflectance": {"wavelength_nm": 420, "reflectance_percent": 40}, "interband_ε2": {"0.5 eV": 63, "0.75 eV": 50, "1 eV": 24, "1.25 eV": 20, "1.5 eV": 15, "2 eV": 13, "3 eV": 12, "5 eV": 12}, "colour_CIELAB": {"L*": 71, "a*": 3, "b*": 2, "C*": 4}, "sunlight_absorbed_by_an_opaque_piece_percent": 49, "daylight_through_a_10_nm_film_percent": 33, "width_of_hyperbolic_range_eV": 0.0, "absorption_of_a_small_sphere_in_water_um2_per_um3": {"400 to 700 nm": 13, "700 to 1350 nm": 7.4}, "mean_interband_ε2_from_800_to_2500_nm": 33}, "structure": {"cell": {"a": 14.987, "b": 4.981, "c": 4.907}, "sites": [["Zr", "8g", 0.1133, 0.2353, 0.25], ["Pd", "8g", 0.1982, 0.7271, 0.25], ["Au", "4c", 0, 0.7049, 0.25]], "relaxed_in": "r²SCAN", "starting_structure": "a calculated one, made by putting other elements into a structure from the Materials Project or the Crystallography Open Database and relaxing it with the learned potential PET-OMat"}, "ground_state": {"method": "r²SCAN", "program": "dft", "energy_above_hull_meV_per_atom": 37, "magnetic_order": "none"}, "notes_on_the_results": {"notes": ["The free electrons' plasma energy is 3.38 eV (3.3 along a, 3.4 along b and 3.4 along c). The mean ε₁ first rises through zero at 1.56 eV, but with an ε₂ of 14 that is too damped to count as a plasmon. The lowest zero that is sharp, or has little loss, is the plasmon at 11.86 eV.", "Up to 8 eV, the mean ε₂ of the transitions between bands has a local peak of 16 at 3.6 eV. It is already over 1 at 0.3 eV, the lowest energy that is looked at, so no onset is given. A clear window, in which it stays under 1 just above the plasmon, is looked for only where the plasmon lies under 5 eV.", "At 633 nm, by axis, ε is 15 + 11i along a, −0.18 + 14i along b and 1.2 + 14i along c. Depending on the polarisation, it reflects 41% along a, 48% along b and 47% along c, a contrast of 7 points.", "The absorption of a small sphere of it in water has no strong, clear peak between 0.5 and 5 eV, but rises to 41 μm² per μm³ by 5 eV. The sphere's plasmon needs ε₁ near −3.5 and a small ε₂.", "From 4.65 eV to 5.29 eV, ε₁ is negative for one polarisation and positive for another, and that is the widest of several such stretches. But to count as hyperbolic it has to be larger in size than ε₂ in both, and no such range is 0.05 eV wide. Within that stretch it comes nearest at 4.80 eV, where ε is −0.67 + 12i along a, 0.93 + 13i along b and 1.8 + 13i along c."]}, "run_times": {"this_property": ["r²SCAN single point with independent-particle optics (10 atoms, 336 k-points, 168-point k-mesh for the optics, 174 bands, k·p interpolation between the k-points): 2.2 min on 4 vCPUs (AMD EPYC)."]}}